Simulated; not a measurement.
{"formula": "ScZr9O20", "space_group": "P1", "property": "electric field gradients and quadrupole couplings", "method": {"name": "r²SCAN", "program": "dft", "known_error": "In our tests on 74 crystals, none a known magnet or with a U, 83 quadrupole couplings lay typically 10% from the measured ones, but small ones can be far off, and in four salts with nearly degenerate d orbitals Fe's Mössbauer splittings were mostly 1.6 to 3 times too large."}, "notes": ["The gradients are for atoms at rest. Vzz is the tensor's principal value of largest size. A coupling is the size of eQVzz/h, for the isotope's tabulated quadrupole moment Q (Stone, IAEA, INDC(NDS)-0833, 2021). A site's number counts its element's sites in the structure's order.", "The gradients are those of the magnetic state, whose order, uneven filling of the orbitals or slight distortion can give a site a gradient or an asymmetry that the structure's symmetry forbids. Where it makes a site's atoms differ, the largest is given. An NQR line leaves out the hyperfine field of that order, which would split it.", "The remaining notes are on the crystal's structure and ground state.", "Without a U, r²SCAN can turn an insulating oxide or halide with moments into a metal.", "r²SCAN can give a metal moments that are too large, or that the real one lacks, and can choose the wrong order."], "caution": "Some of these results are doubtful; see the notes after them.", "structure": {"cell": {"a": 6.317, "b": 7.281, "c": 8.083, "alpha": 77.34, "beta": 75.37, "gamma": 72.56}, "sites": [["Sc", "1a", -0.0025, 0.0017, 0.0007], ["Zr", "1a", 0.0001, 0.4991, 0.9997], ["Zr", "1a", 0.198, 0.8005, 0.6092], ["Zr", "1a", 0.2003, 0.2989, 0.6042], ["Zr", "1a", 0.3889, 0.6061, 0.1983], ["Zr", "1a", 0.397, 0.0996, 0.1947], ["Zr", "1a", 0.6014, 0.8979, 0.8045], ["Zr", "1a", 0.6075, 0.3958, 0.8028], ["Zr", "1a", 0.7957, 0.1985, 0.3935], ["Zr", "1a", 0.7944, 0.7019, 0.3979], ["O", "1a", 0.0223, 0.6681, 0.1668], ["O", "1a", 0.0728, 0.2258, 0.1479], ["O", "1a", 0.1063, 0.076, 0.4662], ["O", "1a", 0.1841, 0.6225, 0.4424], ["O", "1a", 0.2178, 0.4818, 0.762], ["O", "1a", 0.291, 0.0171, 0.731], ["O", "1a", 0.319, 0.8822, 0.0592], ["O", "1a", 0.381, 0.4199, 0.0394], ["O", "1a", 0.4108, 0.2731, 0.362], ["O", "1a", 0.4753, 0.8244, 0.3409], ["O", "1a", 0.5203, 0.6747, 0.6605], ["O", "1a", 0.5821, 0.2282, 0.6352], ["O", "1a", 0.6117, 0.0879, 0.9556], ["O", "1a", 0.6794, 0.6187, 0.9413], ["O", "1a", 0.7057, 0.4814, 0.2653], ["O", "1a", 0.7774, 0.0161, 0.2392], ["O", "1a", 0.8126, 0.8778, 0.5622], ["O", "1a", 0.8867, 0.4246, 0.538], ["O", "1a", 0.9259, 0.279, 0.8583], ["O", "1a", 0.9764, 0.8208, 0.8432]], "relaxed_in": "r²SCAN", "starting_structure": "a calculated one from the Materials Project"}, "values": {"sites": {"Sc": {"Vzz_1e21_V_per_m2": 2.22, "asymmetry": 0.11, "Vzz_axis": "at 56° to its shortest bond (to O)", "isotope": "45Sc", "quadrupole_coupling_size_MHz": 11.8, "highest_NQR_line_MHz": 2.53}, "Zr1": {"Vzz_1e21_V_per_m2": 6.4, "asymmetry": 0.44, "isotope": "91Zr", "quadrupole_coupling_size_MHz": 27.3, "highest_NQR_line_MHz": 7.89}, "Zr2": {"Vzz_1e21_V_per_m2": 6.85, "asymmetry": 0.24, "isotope": "91Zr", "quadrupole_coupling_size_MHz": 29.1, "highest_NQR_line_MHz": 8.65}, "Zr3": {"Vzz_1e21_V_per_m2": 7.6, "asymmetry": 0.26, "isotope": "91Zr", "quadrupole_coupling_size_MHz": 32.3, "highest_NQR_line_MHz": 9.58}, "Zr4": {"Vzz_1e21_V_per_m2": 6.68, "asymmetry": 0.27, "isotope": "91Zr", "quadrupole_coupling_size_MHz": 28.4, "highest_NQR_line_MHz": 8.41}, "Zr5": {"Vzz_1e21_V_per_m2": 6.78, "asymmetry": 0.09, "isotope": "91Zr", "quadrupole_coupling_size_MHz": 28.9, "highest_NQR_line_MHz": 8.65}, "Zr6": {"Vzz_1e21_V_per_m2": 6.92, "asymmetry": 0.04, "isotope": "91Zr", "quadrupole_coupling_size_MHz": 29.5, "highest_NQR_line_MHz": 8.84}, "Zr7": {"Vzz_1e21_V_per_m2": 6.23, "asymmetry": 0.23, "isotope": "91Zr", "quadrupole_coupling_size_MHz": 26.5, "highest_NQR_line_MHz": 7.87}, "Zr8": {"Vzz_1e21_V_per_m2": 7.44, "asymmetry": 0.22, "isotope": "91Zr", "quadrupole_coupling_size_MHz": 31.6, "highest_NQR_line_MHz": 9.4}, "Zr9": {"Vzz_1e21_V_per_m2": 7.43, "asymmetry": 0.26, "isotope": "91Zr", "quadrupole_coupling_size_MHz": 31.6, "highest_NQR_line_MHz": 9.36}, "O1": {"Vzz_1e21_V_per_m2": 0.77, "asymmetry": 0.37, "isotope": "17O", "quadrupole_coupling_size_MHz": 0.478, "highest_NQR_line_MHz": 0.14}, "O2": {"Vzz_1e21_V_per_m2": 0.87, "asymmetry": 0.48, "isotope": "17O", "quadrupole_coupling_size_MHz": 0.54, "highest_NQR_line_MHz": 0.156}, "O3": {"Vzz_1e21_V_per_m2": 2.0, "asymmetry": 0.59, "isotope": "17O", "quadrupole_coupling_size_MHz": 1.24, "highest_NQR_line_MHz": 0.351}, "O4": {"Vzz_1e21_V_per_m2": 1.84, "asymmetry": 0.73, "isotope": "17O", "quadrupole_coupling_size_MHz": 1.14, "highest_NQR_line_MHz": 0.316}, "O5": {"Vzz_1e21_V_per_m2": -0.73, "asymmetry": 0.88, "isotope": "17O", "quadrupole_coupling_size_MHz": 0.453, "highest_NQR_line_MHz": 0.122}, "O6": {"Vzz_1e21_V_per_m2": 1.01, "asymmetry": 0.54, "isotope": "17O", "quadrupole_coupling_size_MHz": 0.625, "highest_NQR_line_MHz": 0.178}, "O7": {"Vzz_1e21_V_per_m2": -1.23, "asymmetry": 0.88, "isotope": "17O", "quadrupole_coupling_size_MHz": 0.758, "highest_NQR_line_MHz": 0.205}, "O8": {"Vzz_1e21_V_per_m2": 0.84, "asymmetry": 0.54, "isotope": "17O", "quadrupole_coupling_size_MHz": 0.52, "highest_NQR_line_MHz": 0.148}, "O9": {"Vzz_1e21_V_per_m2": -1.37, "asymmetry": 0.97, "isotope": "17O", "quadrupole_coupling_size_MHz": 0.846, "highest_NQR_line_MHz": 0.225}, "O10": {"Vzz_1e21_V_per_m2": -1.16, "asymmetry": 0.96, "isotope": "17O", "quadrupole_coupling_size_MHz": 0.717, "highest_NQR_line_MHz": 0.191}, "O11": {"Vzz_1e21_V_per_m2": -1.14, "asymmetry": 0.79, "isotope": "17O", "quadrupole_coupling_size_MHz": 0.704, "highest_NQR_line_MHz": 0.193}, "O12": {"Vzz_1e21_V_per_m2": -1.24, "asymmetry": 0.71, "isotope": "17O", "quadrupole_coupling_size_MHz": 0.77, "highest_NQR_line_MHz": 0.213}, "O13": {"Vzz_1e21_V_per_m2": 0.75, "asymmetry": 0.08, "isotope": "17O", "quadrupole_coupling_size_MHz": 0.464, "highest_NQR_line_MHz": 0.139}, "O14": {"Vzz_1e21_V_per_m2": 0.81, "asymmetry": 0.22, "isotope": "17O", "quadrupole_coupling_size_MHz": 0.502, "highest_NQR_line_MHz": 0.149}, "O15": {"Vzz_1e21_V_per_m2": -1.04, "asymmetry": 0.77, "isotope": "17O", "quadrupole_coupling_size_MHz": 0.646, "highest_NQR_line_MHz": 0.177}, "O16": {"Vzz_1e21_V_per_m2": -1.55, "asymmetry": 0.17, "isotope": "17O", "quadrupole_coupling_size_MHz": 0.957, "highest_NQR_line_MHz": 0.285}, "O17": {"Vzz_1e21_V_per_m2": 1.74, "asymmetry": 0.7, "isotope": "17O", "quadrupole_coupling_size_MHz": 1.07, "highest_NQR_line_MHz": 0.299}, "O18": {"Vzz_1e21_V_per_m2": 1.83, "asymmetry": 0.66, "isotope": "17O", "quadrupole_coupling_size_MHz": 1.13, "highest_NQR_line_MHz": 0.317}, "O19": {"Vzz_1e21_V_per_m2": -1.33, "asymmetry": 0.82, "isotope": "17O", "quadrupole_coupling_size_MHz": 0.826, "highest_NQR_line_MHz": 0.225}, "O20": {"Vzz_1e21_V_per_m2": -1.31, "asymmetry": 0.62, "isotope": "17O", "quadrupole_coupling_size_MHz": 0.811, "highest_NQR_line_MHz": 0.228}}}, "ground_state": {"method": "r²SCAN", "program": "dft", "energy_above_hull_meV_per_atom": 74, "magnetic_order": "ferromagnetic", "kind_of_order_is_decided_in_this_method": false}, "notes_on_the_results": {"notes": ["At Zr1, Zr2, Zr3, Zr4, Zr5, Zr6, Zr7, Zr8, Zr9, O1, O2, O3, O4, O5, O6, O7, O8, O9, O10, O11, O12, O13, O14, O15, O16, O17, O18, O19 and O20, a coarser mesh of k-points may change the gradient by up to a quarter, or by 0.04 × 10²¹ V/m² where it is small.", "Where the asymmetry is near 1, Vzz's sign and axis say little.", "The remaining notes are on the crystal's structure and ground state.", "The magnetic order is undecided, since the lowest states are too close to rank with confidence.", "The ground state's Fermi level lies about 0.2 eV below a gap of about 4.4 eV, with 1 hole between them for every 30 atoms. A functional without exact exchange, or a high symmetry, can spread out a carrier that the real crystal traps."]}, "run_times": {"this_property": ["r²SCAN single point with electric field gradients, 2 runs (30 atoms, spin-polarised): 2.8 min (168 k-points) and 4.5 min (288 k-points) on 16 vCPUs (AMD EPYC)."]}}